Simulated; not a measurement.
{"formula": "CaMg2Se3", "space_group": "Immm", "property": "dielectric response", "method": {"name": "r²SCAN perturbation theory, at 0 K", "program": "dft", "known_error": "In our tests against measurements, in r²SCAN, electronic permittivities of main-group and closed-shell compounds were typically 4% too high (65 crystals), and static ones under 20 were 4% off (85, mostly measured at room temperature)."}, "notes": ["The indices and the reflectance, at normal incidence, hold well below the gap and above the vibrations, and the polarisability is by Clausius and Mossotti's relation. A single permittivity is a mean over directions, and the single index and the reflectance follow from the mean electronic permittivity. The principal indices are listed lowest first, and the birefringence is their spread.", "Tensors have x along a and y in the plane of a and b, and a Born tensor is that of the atom at its site's listed position, with a row for each direction of the field. An element's sites are numbered in the structure's order.", "The listed frequencies are harmonic, at Γ and transverse, with each degenerate set given once. Stability away from Γ wasn't calculated.", "The remaining notes are on the crystal's structure and ground state.", "The gap in r²SCAN is typically 20 to 30% too narrow, by our tests."], "caution": "Some of these results are doubtful; see the notes after them.", "values": {"static_permittivity": 19.9, "electronic_permittivity": 5.59, "ionic_permittivity": 14.3, "refractive_index": 2.37, "principal_refractive_indices": [2.358, 2.366, 2.372], "birefringence": 0.014, "reflectance_below_the_gap": 0.165, "electronic_polarisability_Å3_per_formula_unit": 19.4, "static_permittivity_tensor": [[16.4, 0, 0], [0, 28.5, 0], [0, 0, 14.8]], "electronic_permittivity_tensor": [[5.56, 0, 0], [0, 5.63, 0], [0, 0, 5.6]], "born_charges_e": [{"site": "Ca", "mean": 2.33, "tensor": [[2.25, 0, 0], [0, 2.29, 0], [0, 0, 2.44]]}, {"site": "Mg", "mean": 2.45, "tensor": [[2.47, 0, 0], [0, 2.47, 0], [0, 0, 2.4]]}, {"site": "Se1", "mean": -2.43, "tensor": [[-2.51, 0, 0], [0, -2.33, 0], [0, 0, -2.46]]}, {"site": "Se2", "mean": -2.4, "tensor": [[-2.35, 0, 0], [0, -2.45, 0], [0, 0, -2.4]]}], "infrared_active_frequencies_cm-1": [86, 101, 119, 140, 165, 197, 198, 220, 245], "permittivity_that_each_adds": [1.1, 4.76, 2.55, 0.88, 0.2, 2.31, 2.17, 0.02, 0.33], "other_optical_frequencies_cm-1": [119, 120, 142, 161, 191, 245], "highest_polar_longitudinal_frequency_cm-1": 304}, "structure": {"cell": {"a": 3.962, "b": 5.699, "c": 11.921}, "sites": [["Ca", "2a", 0, 0, 0], ["Mg", "4i", 0, 0, 0.333], ["Se", "2d", 0.5, 0, 0.5], ["Se", "4j", 0.5, 0, 0.1786]], "relaxed_in": "r²SCAN", "starting_structure": "a calculated one from the Alexandria database"}, "ground_state": {"method": "r²SCAN", "program": "dft", "energy_above_hull_meV_per_atom": 38, "magnetic_order": "none"}, "notes_on_the_results": {"notes": ["The k-mesh may be coarse for the vibrations. It wasn't refined further, since a small error in their forces would change the static permittivity by under 4%.", "Of the 14.3 that the ions add to the mean permittivity, 4.76 comes from the vibration at 101 cm⁻¹ (kinetic energy 66% Se, 21% Mg and 12% Ca), 2.55 from that at 119 cm⁻¹ (63% Mg, 26% Se and 11% Ca) and 2.31 from that at 197 cm⁻¹ (40% Mg, 34% Se and 27% Ca). The lowest vibration that adds 0.1 or more is at 86 cm⁻¹ (92% Se), and adds 1.10. The polar vibrations' mean frequency, weighted by what each adds and taken over inverse squares, is 121 cm⁻¹.", "The lowest optical vibration's kinetic energy is 92% Se, and the highest one's 64% Ca and 35% Se.", "The structure's symmetry forbids piezoelectricity."]}, "run_times": {"this_property": ["r²SCAN DFPT Γ-point phonons, permittivity and Born charges with their ground state (6 atoms, 120 k-points, further k-points of its own for the field's response): 37 s on 16 vCPUs (AMD EPYC)."]}}